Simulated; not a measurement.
{"material": "amorphous Hf₀.₉Si₀.₁O₂ on Ge", "family": "amorphous insulators on silicon, germanium and other cubic channels", "design": {"channel": "Ge", "host": "Hf", "guest": "Si", "share": 0.1, "nitrogen": 0}, "what": "one cell of amorphous Hf₀.₉Si₀.₁O₂", "formula": "Hf30O66Si3", "method": "Quenched from the melt with the learned potential PET-MAD, which also gave the vibrations, and relaxed with its cell in r²SCAN (our DFT code). The gap with vibrations is from one snapshot, so its difference from the gap at rest is noisy. A gap is at Γ. It passes over one filled level for every 20 anions, and up to as many empty ones that are spread over fewer than ten atoms. The optical permittivity is from r²SCAN in VASP.", "check_against_measurements": {"summary": "This method failed its check, against internal photoemission from one group on 12 channels and photoemission from seven groups on silicon. Between channels, a change in the insulator's conduction edge over the channel's valence edge was 0.68 eV off (root mean square), where 0.5 was allowed and predicting no change gives 0.70. A change of insulator was 0.69 eV off for electrons, against 0.64, and 0.87 for holes, against 0.92. Without silica, both were about twice as far off as predicting no change. Against internal photoemission, the conduction edges of insulators other than silica lay 0.5 eV too low on silicon, on average, and 0.5 eV too high on germanium. Barriers for holes were 0.7 eV too high on average, and Al₂O₃'s and HfO₂'s on silicon 0.9 to 2.3 eV too high. Nine of the alloy channels weren't compared, SiGe among them. The channel's gap, which the barrier for electrons subtracts, is unchecked, as are the density, the permittivity and the bonds.", "properties": {}}, "caveats": ["By our own rule, a cell is partly crystallised if its cations' strongest Bragg peak is over half a perfect crystal's. Glassy ones have 0.15 to 0.4 of it, and some lie between.", "The hybrid's gaps of these glasses can miss those of real films by about 2 eV either way. Silica's is 9.9 eV against a measured 8.9 (Afanas'ev and Stesmans, 2000)."], "quench_ps": 13.8, "partly_crystallised": false, "density_g_cm3": 8.204, "optical_permittivity_zz": 3.857, "gap_ev": {"r2scan": 4.918, "hse06": 6.011, "dielectric_dependent_pbe0": 6.853, "dielectric_dependent_pbe0_with_vibrations": 6.474}, "cations": {"Hf": {"anions_around": 6.233, "median_bond_angstrom": 2.09}, "Si": {"anions_around": 4.0, "median_bond_angstrom": 1.632}}, "largest_force_left_ev_angstrom": 0.034, "structure_from_learned_potential": {"lattice_angstrom": [[10.977, 0.0, 0.0], [0.0, 10.977, 0.0], [0.0, 0.0, 10.977]], "sites_fractional": [["Hf", 0.1891, 0.9568, 0.7292], ["Hf", 0.1772, 0.7934, 0.178], ["Hf", 0.1157, 0.2438, 0.6905], ["Hf", 0.3069, 0.5246, 0.0512], ["Hf", 0.1954, 0.5916, 0.398], ["O", 0.6656, 0.5731, 0.9309], ["O", 0.8857, 0.404, 0.8685], ["Hf", 0.8857, 0.6847, 0.2308], ["O", 0.8606, 0.5589, 0.6307], ["O", 0.7581, 0.3765, 0.4397], ["O", 0.3077, 0.7043, 0.3111], ["O", 0.9651, 0.1969, 0.7806], ["O", 0.92, 0.9544, 0.8604], ["Hf", 0.1094, 0.0821, 0.2697], ["O", 0.4961, 0.8849, 0.3399], ["O", 0.8574, 0.846, 0.3198], ["O", 0.4119, 0.6871, 0.7149], ["O", 0.8376, 0.6045, 0.4036], ["Si", 0.8945, 0.126, 0.496], ["O", 0.6342, 0.8169, 0.6237], ["O", 0.5354, 0.7803, 0.8883], ["O", 0.2737, 0.5424, 0.5602], ["Hf", 0.7883, 0.9925, 0.2288], ["O", 0.9997, 0.0452, 0.4305], ["Hf", 0.0851, 0.4615, 0.8579], ["O", 0.449, 0.0343, 0.6268], ["Hf", 0.2291, 0.6831, 0.6849], ["Hf", 0.7211, 0.6701, 0.5475], ["O", 0.4478, 0.543, 0.1846], ["O", 0.4471, 0.2019, 0.3409], ["O", 0.8785, 0.7057, 0.0508], ["O", 0.0591, 0.2555, 0.2744], ["O", 0.2036, 0.1015, 0.609], ["O", 0.8005, 0.1396, 0.381], ["O", 0.1918, 0.3059, 0.8475], ["Hf", 0.4388, 0.0284, 0.2461], ["Hf", 0.4772, 0.8674, 0.7119], ["O", 0.6001, 0.6237, 0.4083], ["O", 0.2899, 0.3035, 0.5759], ["O", 0.8152, 0.0601, 0.6007], ["Hf", 0.6371, 0.2275, 0.3857], ["O", 0.9491, 0.0469, 0.1677], ["O", 0.1645, 0.1175, 0.093], ["O", 0.3132, 0.9073, 0.1688], ["Hf", 0.0041, 0.8574, 0.4781], ["Hf", 0.3086, 0.1812, 0.9668], ["Hf", 0.571, 0.1605, 0.7311], ["O", 0.2253, 0.5664, 0.8295], ["Hf", 0.0531, 0.4202, 0.2163], ["O", 0.6567, 0.5777, 0.694], ["O", 0.526, 0.7879, 0.1152], ["Hf", 0.4122, 0.3761, 0.2565], ["O", 0.6236, 0.0825, 0.2564], ["O", 0.851, 0.8022, 0.569], ["O", 0.7949, 0.7603, 0.8347], ["O", 0.2972, 0.8491, 0.6259], ["O", 0.054, 0.4687, 0.4029], ["Hf", 0.7893, 0.9162, 0.7107], ["Hf", 0.6821, 0.7454, 0.0162], ["O", 0.1334, 0.7929, 0.8032], ["O", 0.3525, 0.9307, 0.8415], ["O", 0.6969, 0.6548, 0.1936], ["O", 0.5545, 0.2174, 0.5495], ["O", 0.4268, 0.4319, 0.4316], ["O", 0.427, 0.0538, 0.0551], ["Hf", 0.9245, 0.4336, 0.521], ["Si", 0.373, 0.4282, 0.5686], ["Hf", 0.8046, 0.5653, 0.8113], ["O", 0.1039, 0.8879, 0.3128], ["O", 0.2786, 0.0675, 0.358], ["O", 0.9611, 0.2493, 0.5433], ["O", 0.7398, 0.9078, 0.0832], ["O", 0.8761, 0.4828, 0.2096], ["O", 0.6037, 0.3569, 0.2549], ["O", 0.9814, 0.614, 0.8422], ["O", 0.2884, 0.7087, 0.0411], ["O", 0.1126, 0.7082, 0.5182], ["O", 0.6321, 0.9932, 0.775], ["Hf", 0.7108, 0.4988, 0.302], ["Hf", 0.0119, 0.066, 0.9866], ["Hf", 0.3999, 0.8653, 0.0029], ["Si", 0.8539, 0.2571, 0.8591], ["O", 0.0702, 0.6471, 0.2443], ["O", 0.4591, 0.4388, 0.684], ["O", 0.2374, 0.4635, 0.2552], ["O", 0.429, 0.4815, 0.939], ["O", 0.8802, 0.1945, 0.9903], ["O", 0.7202, 0.2441, 0.7992], ["Hf", 0.5109, 0.5673, 0.8078], ["Hf", 0.9776, 0.7853, 0.9103], ["O", 0.0726, 0.8721, 0.044], ["Hf", 0.4934, 0.7142, 0.2809], ["O", 0.4351, 0.1954, 0.8375], ["Hf", 0.3592, 0.1416, 0.5122], ["O", 0.0342, 0.9301, 0.6361], ["O", 0.1208, 0.4625, 0.0432], ["O", 0.3435, 0.3132, 0.0951], ["O", 0.1628, 0.0792, 0.8666], ["O", 0.0577, 0.418, 0.6695]]}, "structure_after_r2scan": {"lattice_angstrom": [[10.834, 0.167, -0.192], [0.167, 11.269, 0.18], [-0.192, 0.18, 10.776]], "sites_fractional": [["Hf", 0.1855, 0.9549, 0.718], ["Hf", 0.1812, 0.7885, 0.1838], ["Hf", 0.1136, 0.2313, 0.6975], ["Hf", 0.3014, 0.5315, 0.0433], ["Hf", 0.2059, 0.5761, 0.4035], ["O", 0.663, 0.5947, 0.9277], ["O", 0.8804, 0.4127, 0.8725], ["Hf", 0.8867, 0.6778, 0.2334], ["O", 0.8669, 0.5632, 0.6351], ["O", 0.7599, 0.3768, 0.4506], ["O", 0.3108, 0.6951, 0.3205], ["O", 0.9547, 0.2033, 0.796], ["O", 0.9178, 0.9583, 0.8556], ["Hf", 0.1142, 0.0731, 0.2569], ["O", 0.5049, 0.868, 0.3392], ["O", 0.8692, 0.8406, 0.3119], ["O", 0.4195, 0.6887, 0.7447], ["O", 0.8404, 0.5954, 0.4059], ["Si", 0.902, 0.1348, 0.4757], ["O", 0.6302, 0.8154, 0.618], ["O", 0.5485, 0.8332, 0.8938], ["O", 0.2639, 0.5352, 0.5887], ["Hf", 0.7959, 0.9941, 0.2306], ["O", 0.9975, 0.0407, 0.4154], ["Hf", 0.0828, 0.4588, 0.8571], ["O", 0.4429, 0.035, 0.6264], ["Hf", 0.2347, 0.6856, 0.6924], ["Hf", 0.7218, 0.6709, 0.5446], ["O", 0.4509, 0.5375, 0.1904], ["O", 0.4454, 0.2024, 0.3415], ["O", 0.8751, 0.7179, 0.0511], ["O", 0.0791, 0.2472, 0.2708], ["O", 0.1934, 0.0981, 0.596], ["O", 0.8184, 0.1698, 0.3495], ["O", 0.1935, 0.3044, 0.8564], ["Hf", 0.4424, 0.0185, 0.2568], ["Hf", 0.4849, 0.8722, 0.7137], ["O", 0.5999, 0.6091, 0.4113], ["O", 0.2823, 0.296, 0.5943], ["O", 0.8044, 0.0719, 0.567], ["Hf", 0.6418, 0.2206, 0.393], ["O", 0.9519, 0.0425, 0.1542], ["O", 0.163, 0.1146, 0.0755], ["O", 0.3135, 0.9044, 0.1749], ["Hf", 0.0075, 0.8533, 0.4698], ["Hf", 0.3082, 0.1872, 0.9695], ["Hf", 0.5727, 0.1639, 0.7331], ["O", 0.2272, 0.5617, 0.8433], ["Hf", 0.0563, 0.411, 0.2176], ["O", 0.6568, 0.5786, 0.6906], ["O", 0.5202, 0.773, 0.1097], ["Hf", 0.4091, 0.3733, 0.2561], ["O", 0.6271, 0.0696, 0.2856], ["O", 0.847, 0.8036, 0.5495], ["O", 0.8044, 0.7681, 0.8167], ["O", 0.2996, 0.8447, 0.6242], ["O", 0.0622, 0.4595, 0.4064], ["Hf", 0.8024, 0.9219, 0.6885], ["Hf", 0.6798, 0.7591, 0.0174], ["O", 0.1317, 0.7928, 0.7964], ["O", 0.3391, 0.9317, 0.839], ["O", 0.698, 0.6543, 0.1975], ["O", 0.5469, 0.221, 0.5525], ["O", 0.38, 0.4369, 0.4337], ["O", 0.4293, 0.0497, 0.0645], ["Hf", 0.9266, 0.4355, 0.525], ["Si", 0.3583, 0.4186, 0.5821], ["Hf", 0.8081, 0.5805, 0.8144], ["O", 0.1138, 0.8883, 0.3148], ["O", 0.2847, 0.061, 0.3575], ["O", 0.9712, 0.2446, 0.5408], ["O", 0.7274, 0.9164, 0.0914], ["O", 0.8776, 0.4798, 0.2102], ["O", 0.6022, 0.353, 0.2658], ["O", 0.9876, 0.6163, 0.8574], ["O", 0.2875, 0.7102, 0.0439], ["O", 0.1192, 0.7053, 0.5179], ["O", 0.649, 0.0028, 0.756], ["Hf", 0.7114, 0.4924, 0.3018], ["Hf", 0.0018, 0.0777, 0.9683], ["Hf", 0.3966, 0.8751, 0.0051], ["Si", 0.8427, 0.2725, 0.867], ["O", 0.073, 0.6492, 0.2518], ["O", 0.4661, 0.4231, 0.6849], ["O", 0.2356, 0.4693, 0.2428], ["O", 0.4389, 0.4808, 0.951], ["O", 0.8664, 0.2033, 0.9997], ["O", 0.7082, 0.2635, 0.8009], ["Hf", 0.515, 0.547, 0.8061], ["Hf", 0.9816, 0.7899, 0.9097], ["O", 0.079, 0.8709, 0.0416], ["Hf", 0.4933, 0.7038, 0.2794], ["O", 0.4346, 0.186, 0.8401], ["Hf", 0.3537, 0.1451, 0.5112], ["O", 0.0134, 0.9316, 0.6331], ["O", 0.1156, 0.4551, 0.0429], ["O", 0.344, 0.3104, 0.0956], ["O", 0.1521, 0.0871, 0.8386], ["O", 0.0515, 0.4066, 0.6761]]}, "run_times": ["r²SCAN and HSE06 on the channel's crystal in our DFT code (8 atoms): 44 s on 16 vCPUs (Intel Xeon).", "melt, quench and vibrations of the glass with PET-MAD, 6 runs (99 atoms): 1,576 to 2,757 s each on 4 vCPUs (AMD EPYC).", "r²SCAN relaxation of the glass in our DFT code, 6 runs (99 atoms): 158 to 299 s each on 16 vCPUs (AMD EPYC, Intel Xeon).", "levels of the glass in our DFT code, once with HSE06 and twice with dielectric-dependent PBE0, 6 runs (99 atoms): 419 to 753 s each on 16 vCPUs (AMD EPYC, Intel Xeon).", "melt and quench of the insulator on the channel with PET-MAD, 10 runs (227 atoms): 468 to 1,348 s each on 16 vCPUs (AMD EPYC, Intel Xeon).", "r²SCAN relaxation of the stack in our DFT code, 10 runs (227 atoms): 313 to 645 s each on 16 vCPUs (AMD EPYC, Intel Xeon)."]}